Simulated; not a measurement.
{"formula": "Zr3VCo8", "space_group": "R3m", "property": "Bader charges", "method": {"name": "r²SCAN, with Bader's analysis of the density", "program": "our DFT code", "known_error": "In our tests on over 100 crystals, our DFT code's and VASP's mean charges of an element differed by 0.01 e in the median, and by about 0.3 e at most, in perchlorates, where our DFT code's match a calculation with all the electrons."}, "notes": ["Sites are numbered by element in the order of the structure's list, and are given only where an element's atoms differ by 0.05 e or more.", "A Bader charge is not an oxidation state: in a salt it's usually smaller, and in an alloy it also counts how the atoms share the space.", "Our own script averages the atoms' charges, and gives any maximum of the density on a bond between two like atoms of a non-metal or metalloid to those atoms.", "Electrons between the atoms, as in an electride, count as an atom's unless the density has a maximum there.", "The remaining notes are on the crystal's structure and ground state.", "r²SCAN puts the magnetic metals Cr, Fe and Co too low in energy beside many of their compounds, so one that has been made can seem unstable, most of all where that element is among its competing phases.", "r²SCAN can give a metal moments that are too large, or that the real one lacks, and can choose the wrong order."], "values": {"mean_charges_e": {"Zr": 1.44, "V": 0.78, "Co": -0.64}, "charges_of_unlike_sites_e": {"Co1": -0.57, "Co2": -0.67, "Co3": -0.64, "Co4": -0.65}, "mean_basin_volumes_Å3": {"Zr": 13.5, "V": 12.1, "Co": 13.6}}, "structure": {"cell": {"a": 4.848, "c": 23.82}, "sites": [["Zr", "3a", 0, 0, 0], ["Zr", "3a", 0, 0, 0.1283], ["Zr", "3a", 0, 0, 0.5111], ["V", "3a", 0, 0, 0.6312], ["Co", "3a", 0, 0, 0.3169], ["Co", "3a", 0, 0, 0.8175], ["Co", "9b", 0.1674, 0.8326, 0.4003], ["Co", "9b", 0.1673, 0.8327, 0.9008]], "relaxed_in": "r²SCAN", "starting_structure": "a calculated one from the Alexandria database"}, "ground_state": {"method": "r²SCAN", "program": "our DFT code", "energy_above_hull_meV_per_atom": 59, "magnetic_order": "ferromagnetic"}, "run_times": {"this_property": ["Our DFT code, r²SCAN single point with Bader charges (12 atoms, 500 k-points, spin-polarised): 31 s on 16 vCPUs (AMD EPYC)."]}}